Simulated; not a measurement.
{"formula": "Ba3BiRu2O9", "space_group": "C2/c", "property": "relaxed structure and formation energy", "method": {"name": "r²SCAN", "program": "dft", "known_error": "On oxides and halides in our tests, it missed measured formation enthalpies by 0.07 eV per atom and volumes by 1% on average. Its competing phases and elements may have used any of our builds. Put on one zero, their energies agreed within 0.13 meV per atom in nine of ten, but about one magnetic run in fifty ended in another state."}, "notes": ["The values with spin–orbit coupling rest on a further run, with no atom moved and the spins started along c. All the others leave it out. In our tests on four compounds of Pb, formation energies lay 0.12 eV per atom below measured enthalpies on average without the coupling, and 0.03 below with it.", "The hull is built from a list of measured and predicted phases of these elements, in the same method. Most of those were relaxed by a learned potential and then loosely by DFT, which in a few left the potential's cell as it was.", "In our tests the cohesive energies of 22 transition metals missed by 0.4 eV per atom on average, and a compound carries its elements' errors in proportion.", "Without spin–orbit coupling, which lowers free atoms of Tl, Pb, Bi and Po, the cohesive energy is too high.", "A label such as Ba1 counts that element's sites, in the structure's order.", "The formation energy is relative to bcc Ba, rhombohedral Bi, hcp Ru and O₂ molecules.", "Our list of phases has no other structure of this formula, so none was compared.", "The magnetic orders were compared without spin–orbit coupling, which is strong on Ru, and can change which is lowest.", "r²SCAN can choose the wrong magnetic order, or give one to a crystal that really has none."], "caution": "Some of these results are doubtful; see the notes after them.", "values": {"formation_energy_eV_per_atom": -2.041, "energy_above_hull_meV_per_atom": 6, "cohesive_energy_eV_per_atom": 5.14, "band_gap_eV": 0.83, "gap_is_direct": false, "least_direct_gap_eV": 0.84, "density_g_per_cm3": 7.08, "volume_Å3_per_atom": 15.11, "magnetic_order": "antiferromagnetic", "kind_of_order_is_decided_in_this_method": true, "net_moment_μB_per_formula_unit": 0.0, "formation_energy_with_spin_orbit_eV_per_atom": -2.006, "band_gap_with_spin_orbit_eV": 0.8, "dimensions_of_bonding": 3, "is_polar": false, "nearest_neighbours_Å": {"Ru–O": 1.93, "Bi–O": 2.28, "Ba–O": 2.75}, "neighbours": {"Ba1": "12 O at 2.77 to 3.21 Å [BaO₁₂ anticuboctahedron]", "Ba2": "12 O at 2.75 to 3.45 Å [BaO₁₂ cuboctahedron]", "Bi": "6 O (4 at 2.28 and 2 at 2.29 Å) [BiO₆ octahedron]", "Ru": "6 O at 1.93 to 2.05 Å and 1 Ru at 2.56 Å [RuO₆ octahedron, angles 85 to 93°]", "O1 and O4": "2 Ru at 2.03 to 2.05 Å (77 to 78° apart) and 4 Ba at 2.75 to 2.99 Å", "O2 and O3": "1 Ru at 1.93 to 1.94 Å, 1 Bi at 2.28 to 2.29 Å (Ru–O–Bi 171 to 172°) and 4 Ba at 2.84 to 3.33 Å", "O5": "1 Ru at 1.94 Å, 1 Bi at 2.28 Å (Ru–O–Bi 167°) and 4 Ba (3 at 2.77 to 3.05 and 1 at 3.45 Å)"}, "shortest_distances_of_other_pairs_Å": {"Ba–Ru": 3.54, "Ba–Bi": 3.69}, "lowest_mixture_of_other_formulas": [{"formula": "Ba2BiRuO6", "space_group": "R-3", "share_of_atoms": 0.667, "formation_energy_eV_per_atom": -2.046, "structure_is_from": "our own calculations"}, {"formula": "BaRuO3", "space_group": "P6_3/mmc", "share_of_atoms": 0.333, "formation_energy_eV_per_atom": -2.047, "structure_is_from": "the Materials Project"}], "energy_above_that_mixture_meV_per_atom": 6}, "measured": ["Measured at 293 K: a = 5.943 Å, b = 10.282 Å, c = 14.745 Å and β = 91.07° (European Journal of Solid State and Inorganic Chemistry 30, 273, 1993; COD 4030510). The relaxed volume is 0.7% larger. In the measured cell, the relaxed fractional coordinates put every atom within 0.29 Å of its measured place. One Bi atom's 6 nearest O in the measured crystal lie at a mean of 2.37 Å, and in the relaxed one the same atoms lie at a mean of 2.28 Å. One Ru atom's 6 nearest O in the measured crystal lie at a mean of 1.92 Å, and in the relaxed one the same atoms lie at a mean of 1.99 Å. Either the calculation or the measurement may be at fault, since published coordinates are often much less sure than the cell.", "Measured: volume 15.02 Å³/atom (293 K, diffraction)."], "structure": {"cell": {"a": 5.962, "b": 10.307, "c": 14.76, "beta": 90.95}, "sites": [["Ba", "4e", 0, 0.002, 0.25], ["Ba", "8f", 0.0045, 0.334, 0.6016], ["Bi", "4a", 0, 0, 0], ["Ru", "8f", 0.0106, 0.3332, 0.1635], ["O", "4e", 0, 0.4891, 0.25], ["O", "8f", 0.0276, 0.1742, 0.0945], ["O", "8f", 0.2079, 0.4101, 0.4188], ["O", "8f", 0.2323, 0.2569, 0.2572], ["O", "8f", 0.2393, 0.0903, 0.8993]], "relaxed_in": "r²SCAN", "before_relaxation": {"source": "a measured one from the Crystallography Open Database", "space_group": "C2/c", "cell": {"a": 5.943, "b": 10.282, "c": 14.745, "beta": 91.07}, "sites": [["Ba", "4e", 0, 0.0028, 0.25], ["Ba", "8f", 0.0077, 0.333, 0.5965], ["Bi", "4a", 0, 0, 0], ["Ru", "8f", 0.0086, 0.3337, 0.1653], ["O", "4e", 0, 0.484, 0.25], ["O", "8f", 0.012, 0.182, 0.097], ["O", "8f", 0.165, 0.42, 0.414], ["O", "8f", 0.227, 0.263, 0.256], ["O", "8f", 0.237, 0.104, 0.905]]}}, "notes_on_the_results": {"notes": ["DFT reaches this structure both by itself and after a learned potential has taken the relaxation's first steps. No distortion of lower symmetry was looked for, except any that an order of spins or orbitals brings, so the crystal may be unstable against one.", "Through its 12 O, Ba1 shares faces with 6 Ba, 2 Bi and 6 Ru, and corners with 12 Ba. Through its 12 O, Ba2 shares faces with 7 Ba, 3 Bi and 4 Ru, and corners with 9 Ba and 3 Ru. Through its 6 O, Bi shares faces with 8 Ba, and corners with 6 Ru. Through its 6 O, Ru shares faces with 7 Ba and 1 Ru, and corners with 3 Ba and 3 Bi.", "The band gap is indirect, from a point near k = (0.63, 0.03, −0.06) to the zone-boundary point k = (0.5, 0.5, −0.5). The least direct gap lies at the zone-boundary point k = (0.5, 0.5, −0.5). Here k is in the reciprocal axes of the conventional cell.", "Spin–orbit coupling changes the gap by at most a third, and on average narrows the direct gaps by under a third of the least one, so the bands are taken not to be inverted by it. Its band edges weren't searched for again with spin–orbit coupling, so its gap with that may be too wide.", "Without a U, the gap in r²SCAN of a compound with moments on an open d shell can be several times too narrow."]}, "run_times": {"relaxation_and_ground_state": ["The learned potential PET-MAD, first guess at the structure, which DFT may not use (30 atoms): 16 s on 4 vCPUs (AMD EPYC).", "r²SCAN single point, 48 runs: from 8 s (30 atoms, 42 k-points, light settings) to 64 s (30 atoms, 75 k-points, spin-polarised, light settings) on 16 vCPUs (AMD EPYC), summing to 24 min.", "r²SCAN relaxation, 7 runs (30 atoms, spin-polarised): from 18 s (40 k-points, 2 steps) to 8.5 min (96 k-points, 18 steps) on 16 vCPUs (AMD EPYC), summing to 13 min.", "r²SCAN single point with band energies, 3 runs (30 atoms, spin-polarised): from 27 s (32 k-points, bands at 11 k-points) to 2.0 min (96 k-points, bands at 109 k-points) on 16 vCPUs (AMD EPYC), summing to 3.7 min.", "r²SCAN+SOC single point with band energies (30 atoms, 32 k-points, bands at 11 k-points): 4.3 min on 16 vCPUs (AMD EPYC).", "Together these used 12 vCPU-hours."]}}